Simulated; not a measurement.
{"material": "amorphous Al₅₇Si₂₀B₁₆Sr₇ oxide", "nominal_atomic_percent": {"Al": 22.22, "B": 6.24, "O": 61.01, "Si": 7.8, "Sr": 2.73}, "how_its_cells_were_made": "The learned potential PET-MAD-S 1.6 cooled 6 melts of about 100 atoms (starting temperature 3700 to 4500 K) at 100 to 120 K/ps, with its pressure corrected to DFT's, to 45% of their starting temperature, and then to 300 K in a few ps. VASP, in r²SCAN+rVV10 without spin, then relaxed each glass's atoms and volume at 0 K. Springs kept the hot anions from pairing. So fast a quench leaves more disorder than a real glass has, and the composition may really crystallise or unmix.", "caution": "Some of these results are doubtful; see the notes after them.", "cell": "Number 2 of 6. One cell's values scatter about the glass's.", "atoms_in_the_cell": {"Al": 22, "B": 6, "O": 61, "Si": 8, "Sr": 3}, "structure": {"method": "A learned potential's quench, last relaxed in r²SCAN+rVV10 by our DFT code.", "cubic_cell_side_angstrom": 10.598, "positions_angstrom": {"Al": [[6.53, 5.19, 3.3], [9.08, 4.48, 3.25], [3.59, 0.74, 6.15], [2.24, 7.5, 10.33], [3.97, 5.38, 1.54], [0.03, 8.89, 1.51], [10.55, 0.66, 9.95], [3.35, 8.25, 7.02], [5.32, 9.24, 1.83], [9.69, 8.14, 9.65], [1.86, 2.21, 3.96], [6.29, 0.56, 7.96], [0.79, 5.26, 4.92], [1.5, 5.11, 2.53], [2.1, 2.6, 0.94], [2.58, 7.66, 2.89], [2.84, 10.45, 2.76], [8.19, 7.56, 2.14], [6.37, 7.98, 4.37], [2.01, 2.43, 8.17], [4.49, 3.67, 6.69], [1.62, 9.83, 8.41]], "B": [[7.59, 6.9, 8.57], [5.96, 0.22, 5.14], [8.1, 1.64, 9.53], [4.39, 1.28, 0.73], [0.34, 1.71, 6.12], [6.73, 0.87, 0.86]], "O": [[10.09, 6.9, 8.34], [8.95, 8.17, 0.74], [7.92, 1.18, 0.24], [3.1, 0.91, 4.46], [3.46, 1.98, 0.08], [8.44, 2.03, 5.83], [8.95, 10.13, 4.96], [2.18, 3.82, 9.16], [0.44, 1.64, 4.77], [1.51, 0.96, 8.99], [0.79, 2.75, 6.89], [8.06, 5.86, 2.68], [5.08, 8.46, 0.25], [0.61, 7.86, 0.15], [1.97, 1.5, 2.36], [1.53, 9.14, 2.56], [4.28, 5.13, 10.45], [4.45, 4.64, 8.07], [6.09, 3.17, 6.28], [5.8, 6.27, 4.58], [1.62, 8.18, 7.52], [10.39, 8.01, 5.79], [2.53, 6.39, 9.05], [5.35, 0.57, 6.38], [7.73, 10.45, 7.27], [3.41, 2.26, 7.04], [8.93, 4.2, 10.28], [1.62, 3.96, 3.98], [1.24, 6.49, 3.63], [3.92, 8.9, 3.0], [4.69, 8.13, 8.12], [6.71, 10.44, 1.72], [7.36, 3.79, 4.06], [6.52, 1.25, 4.41], [9.36, 1.67, 9.08], [10.37, 0.63, 6.79], [9.75, 4.77, 4.79], [7.37, 5.69, 8.29], [3.61, 7.32, 5.59], [6.54, 8.03, 2.61], [4.14, 0.18, 1.52], [3.88, 4.59, 5.36], [5.22, 10.49, 9.13], [7.91, 8.06, 8.96], [0.98, 5.77, 6.55], [2.61, 4.16, 1.59], [10.41, 10.56, 0.97], [5.86, 9.56, 4.76], [2.9, 10.05, 7.03], [3.65, 6.13, 3.27], [8.98, 3.05, 2.14], [7.91, 7.7, 5.07], [2.72, 6.8, 1.28], [10.5, 9.65, 9.04], [0.41, 2.62, 0.39], [7.01, 1.99, 8.76], [2.86, 9.11, 9.67], [10.5, 4.87, 1.84], [5.55, 4.77, 1.99], [5.7, 1.75, 0.64], [9.5, 8.45, 3.13]], "Si": [[7.07, 2.63, 5.17], [8.83, 0.47, 6.32], [9.84, 3.67, 0.87], [9.24, 8.51, 4.78], [4.16, 6.04, 4.81], [4.56, 9.04, 9.45], [0.43, 7.2, 7.07], [3.32, 5.0, 9.16]], "Sr": [[9.58, 4.35, 7.9], [6.39, 4.11, 10.14], [8.98, 0.73, 2.73]]}}, "density": {"method": "The volume that VASP's r²SCAN+rVV10 gave after the learned potential's quench.", "known_error": "It was 4% from the measured density (root mean square) in 45 oxide glasses and dense films.", "g_per_cm3": 2.96}, "thermal_conductivity": {"method": "Calculated by the harmonic theory of Allen and Feldman, in r²SCAN+rVV10 without spin, by our plane-wave PAW DFT code. That relaxed the cell's atoms again at its volume, to 0.003 eV/Å, and found its force constants by perturbation theory, at 500 eV and Γ. They were interpolated to 4×4×4 wavevectors, with the long-ranged forces of the Born charges. A mode's diffusivity sums its couplings to the others by the heat flux, and we gave that sum's delta function a Gaussian's standard deviation of 1.5 meV, which is four spacings of the lower half of the modes. The modes have Bose–Einstein statistics, and the structure is frozen at every temperature. Anharmonicity, the long free paths of sound waves, any electrons' heat and a film's interfaces are left out.", "known_error": "It usually reads low, and it failed its check on films. For about 55 bulk oxide glasses at room temperature, it gave a median 0.8 of the measured value, and 0.65 to 1.1 for eight in ten. About a quarter of those were measured as diffusivities, which we multiplied by our own heat capacities. For 19 oxide and nitride films the median was 0.8 too, but that range was 0.5 to 1.6, and it predicted the changes between one laboratory's films no better than assuming none. In–Zn and In–Ga–Zn oxides read 0.45 to 0.75, and no oxide of Hf or Zr could be checked. Other temperatures are nearly unchecked, and the cold values can be much lower still, as Si₃N₄'s was at 100 K.", "at_300_k_w_per_m_k": 0.986, "along_x_y_and_z_at_300_k_w_per_m_k": [0.97, 1.01, 0.979], "by_temperature_w_per_m_k": {"100 K": 0.436, "150 K": 0.641, "200 K": 0.793, "250 K": 0.904, "300 K": 0.986, "400 K": 1.09, "500 K": 1.16, "600 K": 1.2}}, "dielectric_response": {"method": "Perturbation theory in r²SCAN+rVV10 by our DFT code, on a shifted 2×2×2 mesh, with the ions' part from the harmonic modes at Γ. One soft mode can dominate that part in a cell.", "known_error": "These weren't themselves checked against measurements. In 356 oxide cells both constants were a median 2% above those of a method in VASP, whose static constant erred by about 25% against measured oxides. That one was 1.6 to 1.8 times too high for five of nine films with much La or Zr, and only 0.4 to 0.6 of the four highest measured constants, those of Nb₂O₅, SrTa₂O₆, LaLuO₃ and a bismuth borate.", "electronic_dielectric_constant": 2.61, "static_dielectric_constant": 7.28, "mean_born_charges_e": {"Al": 2.74, "B": 2.05, "O": -1.72, "Si": 3.13, "Sr": 2.51}}, "notes_on_the_results": {"caution": ["In this cell, as last relaxed in r²SCAN+rVV10 by our DFT code, boron has only two neighbours within 2 Å at 1 of 6 sites. The learned potential's fast quench often leaves such atoms, which a real glass needn't have. In r²SCAN+rVV10, cells with them typically have a harmonic mode at 1,800 to 2,100 cm⁻¹, which cells without them lack."]}, "run_times": ["r²SCAN+rVV10 relaxation, perturbation theory with a field and Allen–Feldman sums in our DFT code (100 atoms): 402 s on 16 vCPUs (Intel Xeon)."]}